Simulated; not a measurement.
{"formula": "Na2MnBr2Cl2", "space_group": "Cmmm", "property": "relaxed structure and formation energy", "method": {"name": "r²SCAN+U+rVV10 (U = 1.7 eV on Mn)", "program": "dft", "known_error": "On oxides and halides with a U in our tests, it missed measured formation enthalpies by 0.03 eV per atom and volumes by 2% on average. Its competing phases and elements may have used any of our builds. Put on one zero, their energies agreed within 0.13 meV per atom in nine of ten, but about one magnetic run in fifty ended in another state."}, "notes": ["A learned potential took the relaxation's first steps, and DFT finished it. No distortion of lower symmetry was looked for, except any that an order of spins or orbitals brings, so the crystal may be unstable against one.", "The hull is built from a list of measured and predicted phases of these elements, in the same method. Most of those were relaxed by a learned potential and then loosely by DFT, which in a few left the potential's cell as it was.", "The energies of the metals with a U, and of O₂, F₂ and Cl₂, each have a shift that is fitted to measured formation enthalpies.", "The formation energy is relative to bcc Na, Mn's fitted energy, solid Br₂ and Cl₂'s fitted energy.", "Our list of phases has no other structure of this formula, so none was compared.", "Its gap is called direct or indirect in the zone of the magnetic cell, which is twice as large as the crystal's primitive cell and folds its bands.", "In our tests on five chlorides and bromides, the gap in r²SCAN with a U was up to 1.5 eV too narrow.", "r²SCAN+U+rVV10 can choose the wrong magnetic order, or give one to a crystal that really has none."], "structure": {"cell": {"a": 7.773, "b": 11.631, "c": 3.884}, "sites": [["Na", "4e", 0.25, 0.25, 0], ["Mn", "2c", 0.5, 0, 0.5], ["Br", "4g", 0.2567, 0, 0], ["Cl", "4j", 0, 0.2797, 0.5]], "relaxed_in": "r²SCAN+U+rVV10 (U = 1.7 eV on Mn)", "before_relaxation": {"source": "a calculated one, made by putting other elements into a structure from the Materials Project or the Crystallography Open Database and relaxing it with the learned potential PET-OMat", "space_group": "Cmmm", "cell": {"a": 8.026, "b": 11.923, "c": 3.937}, "sites": [["Na", "4e", 0.25, 0.25, 0], ["Mn", "2c", 0.5, 0, 0.5], ["Br", "4g", 0.2657, 0, 0], ["Cl", "4j", 0, 0.2853, 0.5]]}}, "values": {"formation_energy_eV_per_atom": -1.734, "energy_above_hull_meV_per_atom": 1, "band_gap_eV": 3.9, "gap_is_direct": true, "least_direct_gap_eV": 3.9, "density_g_per_cm3": 3.14, "volume_Å3_per_atom": 25.08, "magnetic_order": "antiferromagnetic", "kind_of_order_is_decided_in_this_method": true, "net_moment_μB_per_formula_unit": 0.0, "dimensions_of_bonding": 3, "is_polar": false, "nearest_neighbours_Å": {"Mn–Cl": 2.56, "Mn–Br": 2.71, "Na–Cl": 2.77}, "neighbours": {"Na": "4 Cl at 2.77 Å and 2 Br at 2.91 Å [NaCl₄Br₂ octahedron, angles 82 to 98°]", "Mn": "2 Cl at 2.56 Å and 4 Br at 2.71 Å [MnCl₂Br₄ octahedron]", "Br": "2 Mn at 2.71 Å and 2 Na at 2.91 Å", "Cl": "1 Mn at 2.56 Å and 4 Na at 2.77 Å"}, "shortest_distances_of_other_pairs_Å": {"Na–Na": 3.88, "Mn–Mn": 3.88}, "lowest_mixture_of_other_formulas": [{"formula": "Na6MnCl8", "space_group": "Fm-3m", "share_of_atoms": 0.536, "formation_energy_eV_per_atom": -2.003, "structure_is_from": "the Materials Project"}, {"formula": "MnBr2", "space_group": "P-3m1", "share_of_atoms": 0.321, "formation_energy_eV_per_atom": -1.259, "structure_is_from": "the Materials Project"}, {"formula": "NaBr", "space_group": "Fm-3m", "share_of_atoms": 0.143, "formation_energy_eV_per_atom": -1.8, "structure_is_from": "the Materials Project"}], "energy_above_that_mixture_meV_per_atom": 1}, "notes_on_the_results": {"notes": ["Through its 2 Br and 4 Cl, Na shares edges with 4 Na and 4 Mn, and corners with 6 Na (Na–Cl/Br–Na 166 to 178°). Through its 4 Br and 2 Cl, Mn shares edges with 8 Na and 2 Mn.", "Occupations of the d shells' natural orbitals, out of 1 for each spin, with U = 1.7 eV on Mn: Mn, majority 1.00 × 5 and minority 0.10, 0.09, 0.02 × 3."]}, "run_times": {"relaxation_and_ground_state": ["r²SCAN+U+rVV10 single point, 10 runs (spin-polarised): from 8 s (7 atoms, 32 k-points, light settings) to 19 s (7 atoms, 240 k-points) on 4 vCPUs (Intel Xeon), summing to 2.1 min.", "r²SCAN+U+rVV10 single point, 2 runs (spin-polarised): 18 s (14 atoms, 160 k-points) and 19 s (7 atoms, 320 k-points) on 16 vCPUs (Intel Xeon).", "r²SCAN+U+rVV10 relaxation (7 atoms, 54 k-points, spin-polarised, 6 steps): 20 s on 4 vCPUs (Intel Xeon).", "r²SCAN+U+rVV10 single point with band energies, 2 runs (14 atoms, 160 k-points, spin-polarised): 10 s (bands at 20 k-points) and 15 s (bands at 66 k-points) on 16 vCPUs (AMD EPYC).", "Together these used 26 vCPU-minutes."]}}